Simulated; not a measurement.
{"material": "an amorphous solid of 55.4% SiO₂, 44.6% CaO by moles", "nominal_atomic_percent": {"Ca": 17.46, "O": 60.85, "Si": 21.69}, "how_its_cells_were_made": "The learned potential PET-MAD-S 1.6 cooled 6 melts of about 101 atoms (starting temperature 3500 to 4000 K) at 78 to 87 K/ps, with its pressure corrected to DFT's, to 45% of their starting temperature, and then to 300 K in a few ps. VASP, in r²SCAN+rVV10 without spin, then relaxed each glass's atoms and volume at 0 K. Springs kept the hot anions from pairing. So fast a quench leaves more disorder than a real glass has, and the composition may really crystallise or unmix.", "cell": "Number 6 of 6. One cell's values scatter about the glass's.", "atoms_in_the_cell": {"Ca": 17, "O": 61, "Si": 22}, "structure": {"method": "A learned potential's quench, last relaxed in r²SCAN+rVV10 by our DFT code.", "cubic_cell_side_angstrom": 11.046, "positions_angstrom": {"Ca": [[1.96, 9.54, 10.35], [4.55, 7.49, 2.33], [9.79, 10.96, 10.6], [4.96, 9.91, 7.44], [3.22, 3.87, 10.18], [0.32, 9.19, 7.75], [2.43, 4.14, 2.79], [2.25, 4.09, 6.82], [10.61, 2.22, 1.98], [6.62, 2.17, 6.35], [8.42, 8.2, 4.78], [8.23, 7.69, 8.76], [6.06, 0.1, 3.22], [6.04, 1.08, 9.97], [10.79, 5.08, 9.32], [9.08, 5.29, 1.55], [9.77, 4.2, 5.0]], "O": [[8.14, 4.12, 9.39], [1.69, 2.81, 1.06], [0.23, 1.85, 6.45], [6.77, 0.35, 7.79], [5.48, 5.25, 2.78], [3.11, 5.05, 4.85], [9.33, 8.9, 1.08], [1.23, 0.01, 8.78], [9.49, 0.34, 7.6], [8.21, 9.22, 6.81], [6.27, 2.72, 2.45], [0.9, 0.35, 0.56], [10.23, 7.02, 8.02], [4.95, 0.47, 5.55], [0.23, 5.36, 2.2], [5.53, 3.46, 9.61], [2.71, 6.34, 2.0], [3.19, 0.75, 1.9], [2.02, 2.72, 8.55], [9.28, 0.35, 1.81], [0.68, 7.73, 1.01], [3.04, 1.26, 10.33], [0.99, 7.38, 3.65], [3.69, 6.17, 7.16], [0.36, 0.61, 4.06], [10.84, 8.95, 10.0], [9.6, 6.65, 10.77], [5.61, 8.1, 0.05], [2.51, 1.61, 5.27], [9.65, 6.45, 5.46], [3.29, 7.69, 5.04], [9.9, 3.57, 0.14], [8.25, 9.85, 9.34], [7.68, 6.4, 3.5], [1.71, 9.81, 2.75], [4.02, 6.56, 9.73], [7.47, 1.48, 4.35], [2.36, 8.21, 8.46], [5.88, 8.07, 8.36], [7.66, 9.56, 3.11], [6.58, 6.07, 9.7], [6.97, 4.05, 4.62], [1.07, 7.1, 6.29], [3.55, 9.34, 0.92], [8.19, 1.6, 10.34], [1.91, 5.48, 8.92], [4.4, 2.91, 6.54], [3.44, 0.69, 7.64], [1.14, 9.4, 5.24], [8.86, 3.42, 2.97], [5.86, 10.76, 0.85], [8.8, 2.77, 6.54], [4.57, 10.13, 9.68], [10.16, 2.58, 8.81], [0.01, 4.77, 6.89], [4.34, 9.66, 3.27], [10.17, 9.46, 3.5], [0.65, 3.14, 4.13], [5.52, 6.32, 5.14], [4.18, 3.77, 1.14], [6.81, 4.5, 0.65]], "Si": [[10.35, 8.01, 0.16], [6.49, 5.53, 4.07], [9.01, 9.93, 2.35], [3.22, 10.22, 2.32], [9.05, 2.88, 10.01], [7.49, 2.83, 3.55], [1.67, 7.84, 5.01], [9.89, 1.91, 7.32], [10.69, 6.31, 6.65], [6.68, 4.47, 10.03], [0.93, 1.82, 4.99], [3.86, 1.45, 6.2], [8.11, 10.47, 7.86], [5.47, 7.27, 9.66], [5.62, 4.01, 1.68], [2.32, 1.17, 8.78], [2.88, 6.7, 8.53], [2.16, 1.32, 0.7], [0.57, 10.08, 3.84], [3.92, 6.23, 5.54], [5.01, 9.67, 0.08], [1.15, 6.66, 2.17]]}}, "density": {"method": "The volume that VASP's r²SCAN+rVV10 gave after the learned potential's quench.", "known_error": "It was 4% from the measured density (root mean square) in 45 oxide glasses and dense films.", "g_per_cm3": 2.8}, "thermal_conductivity": {"method": "Calculated by the harmonic theory of Allen and Feldman, in r²SCAN+rVV10 without spin, by our plane-wave PAW DFT code. That relaxed the cell's atoms again at its volume, to 0.003 eV/Å, and found its force constants by perturbation theory, at 500 eV and Γ. They were interpolated to 4×4×4 wavevectors, with the long-ranged forces of the Born charges. A mode's diffusivity sums its couplings to the others by the heat flux, and we gave that sum's delta function a Gaussian's standard deviation of 1.3 meV, which is four spacings of the lower half of the modes. The modes have Bose–Einstein statistics, and the structure is frozen at every temperature. Anharmonicity, the long free paths of sound waves, any electrons' heat and a film's interfaces are left out.", "known_error": "It usually reads low, and it failed its check on films. For about 55 bulk oxide glasses at room temperature, it gave a median 0.8 of the measured value, and 0.65 to 1.1 for eight in ten. About a quarter of those were measured as diffusivities, which we multiplied by our own heat capacities. For 19 oxide and nitride films the median was 0.8 too, but that range was 0.5 to 1.6, and it predicted the changes between one laboratory's films no better than assuming none. In–Zn and In–Ga–Zn oxides read 0.45 to 0.75, and no oxide of Hf or Zr could be checked. Other temperatures are nearly unchecked, and the cold values can be much lower still, as Si₃N₄'s was at 100 K.", "at_300_k_w_per_m_k": 0.81, "along_x_y_and_z_at_300_k_w_per_m_k": [0.795, 0.827, 0.807], "by_temperature_w_per_m_k": {"100 K": 0.441, "150 K": 0.596, "200 K": 0.695, "250 K": 0.762, "300 K": 0.81, "400 K": 0.874, "500 K": 0.914, "600 K": 0.939}}, "dielectric_response": {"method": "Perturbation theory in r²SCAN+rVV10 by our DFT code, on a shifted 2×2×2 mesh, with the ions' part from the harmonic modes at Γ. One soft mode can dominate that part in a cell.", "known_error": "These weren't themselves checked against measurements. In 356 oxide cells both constants were a median 2% above those of a method in VASP, whose static constant erred by about 25% against measured oxides. That one was 1.6 to 1.8 times too high for five of nine films with much La or Zr, and only 0.4 to 0.6 of the four highest measured constants, those of Nb₂O₅, SrTa₂O₆, LaLuO₃ and a bismuth borate.", "electronic_dielectric_constant": 2.65, "static_dielectric_constant": 7.93, "mean_born_charges_e": {"Ca": 2.37, "O": -1.75, "Si": 3.03}}, "run_times": ["r²SCAN+rVV10 relaxation, perturbation theory with a field and Allen–Feldman sums in our DFT code (100 atoms): 433 s on 16 vCPUs (AMD EPYC)."]}